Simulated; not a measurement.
{"formula": "LaTiTaO6", "space_group": "C2", "property": "infrared spectrum", "method": {"name": "r²SCAN, from the harmonic vibrations at Γ and the Born charges", "program": "dft", "known_error": "In our tests of r²SCAN on 200 measured infrared and Raman lines of 41 crystals, half of the frequencies were within 1.6% and nine in ten within 7%, soft ones worst, but no intensity was compared with a measurement."}, "notes": ["By symmetry, the optical modes are 25A + 26B, seen in both Raman and infrared spectra.", "Only a few kinds of bond are examined in naming a mode's motion, so it may also stretch others.", "The lines are at their harmonic, transverse frequencies. Stability away from Γ wasn't calculated. Intensities are areas, averaged over directions and for a mole of the formula as it's written. A relative one has the largest as 100. Brackets give the direction of the field that is absorbed. Only the main shares of the kinetic energy are given.", "The values leave out spin–orbit coupling.", "The remaining notes are on the crystal's structure and ground state.", "In a wide-gap oxide of Ti, V, Nb, Ta, Mo or W, the gap in r²SCAN is typically 0 to 15% below the measured edge of absorption, by our tests."], "caution": "Some of these results are doubtful; see the notes after them.", "structure": {"cell": {"a": 11.226, "b": 8.861, "c": 5.272, "beta": 115.09}, "sites": [["La", "2a", 0, 0, 0], ["La", "2b", 0, 0.3877, 0.5], ["Ti", "4c", 0.2365, 0.6112, 0.2022], ["Ta", "4c", 0.2336, 0.7755, 0.6989], ["O", "4c", 0.1405, 0.1536, 0.4007], ["O", "4c", 0.1411, 0.2347, 0.8997], ["O", "4c", 0.1418, 0.6124, 0.7944], ["O", "4c", 0.1413, 0.7723, 0.2887], ["O", "4c", 0.1412, 0.9398, 0.7733], ["O", "4c", 0.146, 0.4515, 0.2789]], "relaxed_in": "r²SCAN", "starting_structure": "a calculated one from the Materials Project"}, "values": {"infrared_active_lines": 51, "strongest_line_cm-1": 350, "its_intensity_km_per_mol": 1339, "total_intensity_km_per_mol": 11533, "highest_polar_longitudinal_frequency_cm-1": 794, "lines": [{"frequency_cm-1": 68, "symmetry": "A (∥ b)", "relative_intensity": 0, "raman_active": true, "kinetic_energy": "La 59%, Ta 31%"}, {"frequency_cm-1": 79, "symmetry": "A (∥ b)", "relative_intensity": 0, "raman_active": true, "kinetic_energy": "Ta 68%, Ti 16%"}, {"frequency_cm-1": 87, "symmetry": "B (⊥ b)", "relative_intensity": 1, "raman_active": true, "kinetic_energy": "Ta 48%, Ti 38%"}, {"frequency_cm-1": 102, "symmetry": "B (⊥ b)", "relative_intensity": 2, "raman_active": true, "kinetic_energy": "La 74%"}, {"frequency_cm-1": 103, "symmetry": "A (∥ b)", "relative_intensity": 9, "raman_active": true, "kinetic_energy": "La 50%, Ta 27%"}, {"frequency_cm-1": 115, "symmetry": "B (⊥ b)", "relative_intensity": 17, "raman_active": true, "kinetic_energy": "La 57%, O 28%"}, {"frequency_cm-1": 123, "symmetry": "B (⊥ b)", "relative_intensity": 0, "raman_active": true, "kinetic_energy": "La 95%"}, {"frequency_cm-1": 129, "symmetry": "A (∥ b)", "relative_intensity": 6, "raman_active": true, "kinetic_energy": "La 41%, Ta 41%"}, {"frequency_cm-1": 141, "symmetry": "B (⊥ b)", "relative_intensity": 16, "raman_active": true, "kinetic_energy": "La 66%, Ta 18%"}, {"frequency_cm-1": 164, "symmetry": "B (⊥ b)", "relative_intensity": 1, "raman_active": true, "kinetic_energy": "Ta 56%, O 37%"}, {"frequency_cm-1": 165, "symmetry": "A (∥ b)", "relative_intensity": 0, "raman_active": true, "kinetic_energy": "O 50%, Ti 36%"}, {"frequency_cm-1": 186, "symmetry": "B (⊥ b)", "relative_intensity": 1, "raman_active": true, "kinetic_energy": "O 73%"}, {"frequency_cm-1": 206, "symmetry": "A (∥ b)", "relative_intensity": 0, "raman_active": true, "kinetic_energy": "O 96%"}, {"frequency_cm-1": 210, "symmetry": "A (∥ b)", "relative_intensity": 24, "raman_active": true, "kinetic_energy": "O 87%"}, {"frequency_cm-1": 227, "symmetry": "B (⊥ b)", "relative_intensity": 4, "raman_active": true, "kinetic_energy": "O 93%"}, {"frequency_cm-1": 234, "symmetry": "A (∥ b)", "relative_intensity": 0, "raman_active": true, "kinetic_energy": "O 69%, Ti 23%"}, {"frequency_cm-1": 239, "symmetry": "B (⊥ b)", "relative_intensity": 45, "raman_active": true, "kinetic_energy": "O 82%"}, {"frequency_cm-1": 248, "symmetry": "A (∥ b)", "relative_intensity": 55, "raman_active": true, "kinetic_energy": "O 78%, Ta 19%"}, {"frequency_cm-1": 255, "symmetry": "B (⊥ b)", "relative_intensity": 35, "raman_active": true, "kinetic_energy": "O 87%"}, {"frequency_cm-1": 274, "symmetry": "B (⊥ b)", "relative_intensity": 48, "raman_active": true, "kinetic_energy": "O 76%"}, {"frequency_cm-1": 289, "symmetry": "B (⊥ b)", "relative_intensity": 30, "raman_active": true, "kinetic_energy": "O 50%, Ti 46%"}, {"frequency_cm-1": 293, "symmetry": "A (∥ b)", "relative_intensity": 3, "raman_active": true, "kinetic_energy": "O 97%"}, {"frequency_cm-1": 309, "symmetry": "A (∥ b)", "relative_intensity": 44, "raman_active": true, "kinetic_energy": "O 84%"}, {"frequency_cm-1": 333, "symmetry": "A (∥ b)", "relative_intensity": 5, "raman_active": true, "kinetic_energy": "Ti 45%, O 41%"}, {"frequency_cm-1": 350, "symmetry": "A (∥ b)", "relative_intensity": 100, "raman_active": true, "kinetic_energy": "Ti 65%, O 30%", "motion": "stretches Ti–O"}, {"frequency_cm-1": 352, "symmetry": "B (⊥ b)", "relative_intensity": 18, "raman_active": true, "kinetic_energy": "Ti 50%, O 41%"}, {"frequency_cm-1": 369, "symmetry": "B (⊥ b)", "relative_intensity": 46, "raman_active": true, "kinetic_energy": "O 87%"}, {"frequency_cm-1": 385, "symmetry": "B (⊥ b)", "relative_intensity": 71, "raman_active": true, "kinetic_energy": "O 72%, Ti 26%"}, {"frequency_cm-1": 388, "symmetry": "A (∥ b)", "relative_intensity": 25, "raman_active": true, "kinetic_energy": "O 72%, Ti 22%"}, {"frequency_cm-1": 409, "symmetry": "A (∥ b)", "relative_intensity": 2, "raman_active": true, "kinetic_energy": "O 97%", "motion": "stretches Ti–O"}, {"frequency_cm-1": 431, "symmetry": "B (⊥ b)", "relative_intensity": 16, "raman_active": true, "kinetic_energy": "O 92%", "motion": "stretches Ti–O"}, {"frequency_cm-1": 439, "symmetry": "A (∥ b)", "relative_intensity": 0, "raman_active": true, "kinetic_energy": "O 95%", "motion": "stretches Ti–O"}, {"frequency_cm-1": 448, "symmetry": "B (⊥ b)", "relative_intensity": 29, "raman_active": true, "kinetic_energy": "O 89%", "motion": "stretches Ti–O"}, {"frequency_cm-1": 458, "symmetry": "B (⊥ b)", "relative_intensity": 19, "raman_active": true, "kinetic_energy": "O 85%", "motion": "stretches Ti–O"}, {"frequency_cm-1": 474, "symmetry": "A (∥ b)", "relative_intensity": 3, "raman_active": true, "kinetic_energy": "O 83%", "motion": "stretches Ti–O"}, {"frequency_cm-1": 490, "symmetry": "A (∥ b)", "relative_intensity": 12, "raman_active": true, "kinetic_energy": "O 97%", "motion": "stretches Ti–O"}, {"frequency_cm-1": 501, "symmetry": "B (⊥ b)", "relative_intensity": 0, "raman_active": true, "kinetic_energy": "O 98%", "motion": "stretches Ta–O"}, {"frequency_cm-1": 516, "symmetry": "A (∥ b)", "relative_intensity": 12, "raman_active": true, "kinetic_energy": "O 91%", "motion": "stretches Ta–O"}, {"frequency_cm-1": 527, "symmetry": "B (⊥ b)", "relative_intensity": 90, "raman_active": true, "kinetic_energy": "O 78%", "motion": "stretches Ta–O"}, {"frequency_cm-1": 541, "symmetry": "B (⊥ b)", "relative_intensity": 7, "raman_active": true, "kinetic_energy": "O 95%", "motion": "stretches Ta–O"}, {"frequency_cm-1": 548, "symmetry": "A (∥ b)", "relative_intensity": 2, "raman_active": true, "kinetic_energy": "O 87%", "motion": "stretches Ta–O and Ti–O"}, {"frequency_cm-1": 567, "symmetry": "B (⊥ b)", "relative_intensity": 10, "raman_active": true, "kinetic_energy": "O 86%", "motion": "stretches Ti–O"}, {"frequency_cm-1": 571, "symmetry": "A (∥ b)", "relative_intensity": 0, "raman_active": true, "kinetic_energy": "O 90%", "motion": "stretches Ta–O"}, {"frequency_cm-1": 602, "symmetry": "B (⊥ b)", "relative_intensity": 12, "raman_active": true, "kinetic_energy": "O 96%", "motion": "stretches Ta–O"}, {"frequency_cm-1": 625, "symmetry": "A (∥ b)", "relative_intensity": 0, "raman_active": true, "kinetic_energy": "O 95%", "motion": "stretches Ta–O"}, {"frequency_cm-1": 636, "symmetry": "B (⊥ b)", "relative_intensity": 1, "raman_active": true, "kinetic_energy": "O 94%", "motion": "stretches Ta–O"}, {"frequency_cm-1": 667, "symmetry": "A (∥ b)", "relative_intensity": 19, "raman_active": true, "kinetic_energy": "O 97%", "motion": "stretches Ta–O"}, {"frequency_cm-1": 685, "symmetry": "B (⊥ b)", "relative_intensity": 7, "raman_active": true, "kinetic_energy": "O 97%", "motion": "stretches Ti–O"}, {"frequency_cm-1": 688, "symmetry": "A (∥ b)", "relative_intensity": 3, "raman_active": true, "kinetic_energy": "O 99%", "motion": "stretches Ti–O"}, {"frequency_cm-1": 766, "symmetry": "B (⊥ b)", "relative_intensity": 7, "raman_active": true, "kinetic_energy": "O 97%", "motion": "stretches Ta–O"}, {"frequency_cm-1": 770, "symmetry": "A (∥ b)", "relative_intensity": 3, "raman_active": true, "kinetic_energy": "O 100%", "motion": "stretches Ta–O"}]}, "ground_state": {"method": "r²SCAN", "program": "dft", "energy_above_hull_meV_per_atom": 16, "magnetic_order": "none"}, "notes_on_the_results": {"notes": ["The second strongest line, at 527 cm⁻¹, is 90% as strong as the strongest, so a small error could make them change places.", "The Born charges, as means over directions and each element's atoms, are 4.64 for La, 5.04 for Ti, 6.01 for Ta and −2.62 for O. A line's dipole needn't follow from the mean Born charges, since their principal values run from 3.35 to 5.97 for Ti, from 4.04 to 7.12 for Ta and from −4.07 to −1.02 for O.", "The remaining notes are on the crystal's structure and ground state.", "The crystal lies 16 meV per atom above another structure of this formula, one from the Materials Project in space group Pna2_1."]}, "run_times": {"this_property": ["r²SCAN DFPT Γ-point phonons, permittivity and Born charges with their ground state (18 atoms, 36 k-points, further k-points of its own for the field's response): 99 s on 16 vCPUs (Intel Xeon)."]}}